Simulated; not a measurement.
{"formula": "As2Se2S", "space_group": "C2/m", "property": "point defect", "of": {"defect": "S on Se's site", "site": ["Se", "4i", 0.2672, 0, 0.3302]}, "method": {"name": "r²SCAN+rVV10 supercell at one k-point, searched from several starting structures in PBEsol, corrected for its size, and set against HSE06's band edges", "program": "VASP 6.6.1, with our DFT code for the band edges and the permittivity, and pydefect 0.10.1 for the correction", "known_error": "This sort of defect wasn't checked systematically, but donors' levels deeper than 0.1 eV were 0.4 eV from measured ones on average, and anion vacancies' 0.6 eV; formation energies were 0.5 eV off for Schottky and Frenkel pairs, nearly all in halides, and a like calculation of neutral oxygen vacancies was 0.8 eV off."}, "notes": ["Charges from +2 to −2 were calculated, in a supercell of 50 atoms whose images lie 9.5 Å apart. There, at one mean-value k-point, away from Γ, VASP relaxed 18 defect structures with PBEsol, and then, with r²SCAN+rVV10, the best at each charge that the defect held. A relaxation stops, often at its first step in the second functional, once it is predicted to gain under 4 meV more in the first or 8 meV in the second, and that gain is counted. One that runs out of steps may have up to 50 meV left. The size correction (after Kumagai and Oba) uses a static permittivity of 11 to 180 by axis. Of two sites it is on the one that is lowest at a charge of 0, by 0.00 eV in PBEsol. Its other charges were started only there, and on another site its levels may differ.", "An electron that might trap itself beside it wasn't sought. Only the nearest neighbours are listed, so longer bonds may be left out."], "caution": "Some of these results are doubtful; see the notes after them.", "values": {"host_band_gap_eV": 1.11, "stable_charges": [0, -2], "transition_levels": [{"charges": "0/-2", "above_valence_band_eV": 0.76, "below_conduction_band_eV": 0.35}], "formation_energy_with_fermi_level_at_valence_band_top_eV": {"+2": 0.7, "0": 0.1, "-1": 1.22, "-2": 1.62}, "formation_energy_with_fermi_level_in_mid_gap_eV": 0.1, "growth_for_these_energies": {"favours_the_defect": "most", "chemical_potentials_from_elements_at_0_K_eV": {"S": -0.08, "Se": 0.0}, "in_equilibrium_with": ["the phases into which the crystal would decompose, in its place", "solid As₂Se₃ from the Materials Project", "solid As₂SeS₂ from our own calculations"]}, "capture_of_a_carrier": {"charge_before": -1, "captures": "electron", "zero_phonon_line_eV": 0.71, "relaxation_energy_eV": 0.41, "mean_phonon_energy_meV": 20, "huang_rhys_factor": 20.7, "classical_barrier_to_nonradiative_capture_eV": 0.06, "emission_peak_if_radiative_eV": null, "emission_width_at_300_K_eV": null}}, "structure": {"cell": {"a": 13.73, "b": 3.672, "c": 9.455, "beta": 95.85}, "sites": [["As", "4i", 0.1076, 0, 0.4223], ["As", "4i", 0.2938, 0, 0.8689], ["Se", "4i", 0.2672, 0, 0.3302], ["Se", "4i", 0.4758, 0, 0.7204], ["S", "4i", 0.1431, 0, 0.9568]], "relaxed_in": "r²SCAN+rVV10", "starting_structure": "a calculated one, made by putting other elements into a structure from the Materials Project or the Crystallography Open Database and relaxing it with the learned potential PET-OMat"}, "ground_state": {"method": "r²SCAN+rVV10", "program": "our DFT code", "energy_above_hull_meV_per_atom": 36, "magnetic_order": "none"}, "notes_on_the_results": {"notes": ["Aligned by the mean electrostatic potential, HSE06's valence-band top lies 0.15 eV below r²SCAN+rVV10's, and its conduction-band bottom 0.18 eV above r²SCAN+rVV10's, whose gap is 0.77 eV with the supercell's settings. Unless it is said below, a deep level stays put while those edges move, so its depth changes by that edge's shift.", "The level (0/−2) takes more than one electron at once (negative U), and there the charge −1 lies 0.36 eV higher. No positive state was found to be stable in the gap (though the crossing (+2/0) lies only 0.30 eV inside the valence band).", "At a charge of 0, it has 3 As at 2.26 to 2.65 Å, where Se had 3 As at 2.44 to 2.70 Å. At a charge of −2, it has 2 As at 2.31 Å, where Se had 3 As at 2.44 to 2.70 Å (of which 1 As is now 3.19 Å away), and lies 0.3 Å off the site.", "At a charge of +2 it or the atoms near it can rearrange, but the best such structure that was found misses being stable by 0.60 eV where it comes nearest: it has 3 As at 2.26 to 2.51 Å, where Se had 3 As at 2.44 to 2.70 Å, and lies 0.4 Å off the site, and 2 S atoms have moved 0.8 Å off their sites, and two S have formed a bond of 2.08 Å.", "These energies put the crystal 36 meV per atom above its competing phases of other formulas, so it is taken as level with them, which narrows the chemical potentials' range or fixes them.", "At a charge of −1 the defect can capture an electron from the conduction-band bottom, which frees 0.71 eV. The atoms then move, by 4.2 amu^½ Å in mass-weighted distance, and give 0.41 eV to phonons, so the emission peaks at 0.30 eV. Of that relaxation, 0.09 eV is the correction for the cell's size, mostly for the ions' polarisation beyond it. The motion and its forces are only those within the cell. By the forces that set off that motion, the phonons' mean energy is 20 meV, and so the Huang–Rhys factor is 21. That makes the band 0.21 eV wide at half its height in the cold, and 0.35 eV at 300 K. The two states' parabolas cross 0.06 eV up, which is the classical barrier to capture without light. Any error in HSE06's gap passes into these energies. This capture is at the level (−1/−2), 0.40 eV above the valence-band top and 0.71 eV below the conduction-band bottom. That isn't among the levels above, since the state at a charge of −1 misses being stable by 0.36 eV where it comes nearest. In that state, with one unpaired electron and 68% of the atoms' spin on two As, one Se and one S, it has 2 As at 2.34 Å, where Se had 3 As at 2.44 to 2.70 Å (of which 1 As is now 2.99 Å away), and lies 0.3 Å off the site. Stiff modes rule the phonons' mean energy, so the Huang–Rhys factor is a lower bound. By these energies so much of what the capture frees goes to phonons that it would hardly give light, so its peak and width are only for information. In our tests in GaN, this method's emission peaks were 0.15 to 0.9 eV too low.", "With the Fermi level less than 0.30 eV below the conduction-band bottom its energy is below zero, so it would form until it had pushed the Fermi level back.", "The remaining notes are on the crystal's structure and ground state.", "Another structure of this formula, one from our own calculations in space group P1, whose strongest bonds, judged by their lengths, form layers, lies 34 meV per atom below the crystal.", "At its size, the gap in r²SCAN+rVV10 is typically 20 to 40% too narrow, by our tests, and can be under half the real one."]}, "run_times": {"this_property": ["Our DFT code, r²SCAN single point, 2 runs (10 atoms): 9 s (40 k-points) and 16 s (160 k-points) on 4 vCPUs (AMD EPYC).", "Our DFT code, r²SCAN single point with band energies (10 atoms, 108 k-points, bands at 159 k-points): 14 s on 16 vCPUs (AMD EPYC).", "Our DFT code, r²SCAN single point with band energies, 4 runs (10 atoms): from 14 s (108 k-points, bands at 20 k-points) to 19 s (96 k-points, bands at 4 k-points) on 4 vCPUs (AMD EPYC), summing to 66 s.", "Our DFT code, HSE06 single point with band energies (10 atoms, 81 k-points, bands at 10 k-points): 3.9 min on 16 vCPUs (AMD EPYC).", "Our DFT code, r²SCAN DFPT Γ-point phonons, permittivity and Born charges with their ground state (10 atoms, 108 k-points, 525-point k-mesh for the density and further k-points of its own for the field's response): 4.3 min on 16 vCPUs (AMD EPYC).", "Our DFT code, r²SCAN DFPT Γ-point phonons with their ground state (10 atoms, 432 k-points): 2.0 min on 16 vCPUs (AMD EPYC).", "pydefect, finite-size charge corrections, 19 runs: 3 to 4 s each on 4 vCPUs (AMD EPYC), summing to 70 s.", "Its runs, timed or not, include those on the perfect crystal, and any on an element, but not those behind its hull of competing phases."]}}